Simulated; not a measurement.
{"title": "H₂O breaking the Ge–Ge dimer bond of (*Ge)₂(*GeH)GeBr, on Ge(100)-(2×1), with one H on each dimer atom", "sort": "cleavage of a dimer bond", "process": "chemical etching, by neutral molecules or atoms in a vacuum, with no ions, light or solvent", "equation": "(*Ge)₂(*GeH)GeBr + H₂O(g) → (*Ge)₂GeBr(OH) + *GeH₂", "notation": "A star marks an atom that is bound to the rest of the solid, a dot a dangling bond, and (g) one molecule or atom in the gas.", "surface": "Ge(100)-(2×1), with one H on each dimer atom. On the reacting Ge atom, Br took the place of H.", "molecules": ["H₂O, water"], "series": [{"series": "A molecule breaks one of a surface atom's bonds (the proton's relay: none; the surface: Ge(100)-(2×1), with one H on each dimer atom; the site: 1; the bond: to *GeH (a dimer bond); the atom's end groups: Br; the atom's bonds to the solid: 3)", "what_changes": "the etchant", "here": "H₂O"}, {"series": "A molecule breaks one of a surface atom's bonds (the etchant: H₂O; the proton's relay: none; the surface: Ge(100)-(2×1), with one H on each dimer atom; the site: 1; the bond: to *GeH (a dimer bond); the atom's bonds to the solid: 3)", "what_changes": "the atom's end groups", "here": "Br"}, {"series": "A molecule breaks one of a surface atom's bonds (the etchant: H₂O; the proton's relay: none; the atom's end groups: Br; the atom's bonds to the solid: 3; the kind of bond: one to the solid)", "what_changes": "the surface and its site", "here": "Ge(100)-(2×1), with one H on each dimer atom; site 1; (*Ge)₂(*GeH)GeBr; bond to *GeH (a dimer bond)"}], "method": {"slab": "The slab was cut from the bulk crystal, with 7 atomic layers and an H-capped back. The lowest 2 layers and their H are held. For this record DFT relaxed all but the 32 held atoms of the slab's 80 (Ge₅₆H₂₃Br), in a periodic cell of 11.31 by 11.31 Å at 90° (1.28 nm²) that is 27.5 Å high. The cell's sides and the held atoms' places were set beforehand, with our DFT code, another plane-wave PAW code.", "dft": "Plane-wave PAW DFT in VASP 6.6.1, with a cutoff of 500 eV, a 2×2 mesh of k-points shifted from Γ by 0.5 and 0.5 of a step, Gaussian smearing of 0.01 eV and a dipole correction. Each gas is one molecule in a box, at the same cutoff. The PAW datasets are VASP's Br_GW, Ge_GW, Ge_d, H_GW and O_GW_new, whose projectors are applied in real space on slabs. Of an element's two, the one with the d shell as valence is for its atoms in the bonds that the search named, those that leave, those bound to N, O or F before the step, and a gas's. Structures were converged on r²SCAN+rVV10's own forces, to 0.045 eV/Å unless a doubt says otherwise, by our optimiser, in which a learned potential only chooses the next point. A few later relaxations took BFGS steps instead. Each energy is then a single point from a fresh start, with its total moment held at a whole number. Where a closed shell on a slab had orbitals that polarise easily, or a narrow gap, a start with opposed moments was tried too, and a triplet if that won, if the gap was narrow or, in r²SCAN+rVV10, if one atom had filled and empty levels close together. A molecule with a small gap was tried at other total moments. Other methods began from r²SCAN+rVV10's moments, and on a slab kept an open shell's total. The lowest state is given, and that search can miss a lower one. The values in HSE06-D3(BJ), rev-vdW-DF2 and RPBE are such single points on r²SCAN+rVV10's structures, and not those methods' own minima or saddles. RPBE has no dispersion term, so can put a state that dispersion binds, as it does a large adsorbed molecule, far too high. Short launches in RPBE start each run, seed its spins, and print the charges of r²SCAN+rVV10's orbitals, which they then hold still. Their energies and forces, of which VASP can warn, aren't used. HSE06's exact exchange is on VASP's coarser grid (PRECFOCK = Fast), which by an estimate puts about 1% of such cases off by 0.02 to 0.05 eV, or over 10% of a small value.", "search": "Paths were searched with the potential PET-MAD (PET-MAD-S 1.6, learned from r²SCAN without spin), with D3(BJ) added. From 1 choice of reacting atoms it relaxed 100 poses with the bonds half made, tried to climb from 6 of them to saddles, and drove the bonds from 10 other starts, and found 15 paths, repeats included. 2 of the lowest paths were then tried in DFT. The record gives one that runs downhill from the gas if there is one, and otherwise the lowest, preferring those without side reactions. Each saddle has a negative curvature in DFT, and was followed down on both sides. A lower path, or another reaction altogether, may exist. Any barrier between the gas and the path's start wasn't searched for in DFT. Beside those counts, a second search from 23 new starts, with another learned potential, offered DFT one further path. The path that is given came from it. The lowest product was also sought by a second search, from new starts. DFT also relaxed an adsorbed form that was built from a like step's. That gave the adsorbed complex.", "clusters": "A value “on a cluster” is the slab's in HSE06-D3(BJ), plus the named method's less HSE06-D3(BJ)'s on H15BrGe9O, which is cut from each structure around the reacting atoms, with H on its 12 cut bonds. A gas is its own cluster. Those runs are PySCF's, all-electron and scalar-relativistic (X2C), with density fitting and no counterpoise correction. The functionals are in x2c-TZVPPall with added diffuse functions, and the VV10 and rVV10 terms are evaluated on densities that were converged without them. Whatever the cluster leaves out, such as most of a molecule's binding by dispersion, stays the hybrid's. In six steps of deposition, ωB97M-V's values on a cluster lay a mean 0.07 eV (6%) from its values on the whole slab in our DFT code, mostly binding more, and 0.19 eV (25%) for one adsorption.", "zero_point_terms": "They are harmonic, from the vibrations of 11 atoms at and around the reacting bonds, with all the others held. DFT's are from central differences of 0.03 Å, which soften the turning of an X–H, so that a free H₂'s or HF's reads up to about 200i cm⁻¹. "}, "known_errors": ["Where 17 saddles from the same search were set against experiments, mostly for small molecules on silicon and metals, r²SCAN+rVV10's energy from the gas was off by 0.38 eV on average (70% of their mean size), and too low in 16. Against seven measured activation energies of eliminations from silanes, halodisilanes and germanes in the gas, r²SCAN+rVV10 with zero-point terms was off by 0.18 eV on average (8%), and missed our mark on the changes between like reactions (0.28 eV off, or about 100% of their mean size). On those molecules ωB97M-V (7%) and CCSD(T) (5%) met our marks. The highest step of one atom's removal didn't predict the measured activation energies of eight whole etches of Si and SiO₂, and missed our mark. Three of those, all by halogens or their atoms, had a stage for which no path to a stable product was found, and the other five were off by 0.8 eV on average (about 80%). These checks, and any counts of repeated searches, are from calculations in our DFT code, another code. The quickest 26 of 28 steps that were searched afresh in both codes had the same sort of outcome, though in one a search found only a part of the path. Their r²SCAN+rVV10 barriers and other energies differed by a mean 0.018 eV (under 2%), and by at most 0.05 eV but for two reaction energies (0.13 and 0.28 eV), whose searches probably found different products. The other 2 weren't compared.", "In a random 44 steps with a whole barrier, a harder search from another seed moved that by a mean 0.04 eV (3%), and lowered no highest saddle by over 0.05 eV, but in two it found only a barrier 0.3 or 0.5 eV (5 or 48%) higher. Of eight with a partial or stray path, it lowered one by 1.05 eV (75% of those barriers' mean). Of 11 with no barrier, it gave a saddle in one. ", "Energies are electronic ones, extrapolated to no smearing, with no zero-point, thermal or entropy terms and no spin–orbit coupling. They hold for this slab and coverage, and the slab's size wasn't varied for this case."], "reacting_bonds": {"mechanism_searched": "The reacting Ge atom gains OH, and the Ge atom from which it parts gains H.", "site_and_mechanism": "directly", "bonds_to_form": ["Ge49–O81", "Ge52–H82"], "bonds_to_break": ["O81–H82", "Ge49–Ge52"]}, "outcome": "One saddle was found on the path.", "values": [{"quantity": "barrier", "definition": "The energy of the saddle less that of the adsorbed complex. The path itself starts 0.07 eV above the latter, and no barrier between those two was calculated.", "eV": {"r²SCAN+rVV10": 1.42, "HSE06-D3(BJ)": 1.46, "rev-vdW-DF2": 1.28, "RPBE": 1.5, "ωB97M-V on a cluster": null}, "agreement": "The slab's 3 methods with dispersion span 0.18 eV, or 13% of r²SCAN+rVV10's value.", "zero_point_term_to_add_eV": {"r²SCAN+rVV10": -0.01}}, {"quantity": "saddle's energy from the gas", "definition": "The energy of the saddle less that of the reactants apart. It's negative where the saddle lies below the gas's level.", "eV": {"r²SCAN+rVV10": 1.05, "HSE06-D3(BJ)": 1.13, "rev-vdW-DF2": 0.94, "RPBE": 1.55, "ωB97M-V on a cluster": 1.18}, "agreement": "The slab's 3 methods with dispersion agree on the sign, and span 0.19 eV, or 18% of r²SCAN+rVV10's value. RPBE, without dispersion, has the same sign as r²SCAN+rVV10.", "zero_point_term_to_add_eV": {"r²SCAN+rVV10": 0.03}}, {"quantity": "reverse barrier", "definition": "The energy of the saddle less that of the path's end.", "eV": {"r²SCAN+rVV10": 1.08, "HSE06-D3(BJ)": 1.06, "rev-vdW-DF2": 0.89, "RPBE": 0.92, "ωB97M-V on a cluster": 1.25}, "agreement": "The slab's 3 methods with dispersion span 0.19 eV, or 18% of r²SCAN+rVV10's value.", "zero_point_term_to_add_eV": {"r²SCAN+rVV10": 0.04}}, {"quantity": "largest rise", "definition": "Each method's own largest rise from one state to a later one, between the reactants and the products, among the states that it calculated. In r²SCAN+rVV10 it's from the adsorbed complex to the saddle.", "eV": {"r²SCAN+rVV10": 1.42, "HSE06-D3(BJ)": 1.46, "rev-vdW-DF2": 1.28, "RPBE": 1.55, "ωB97M-V on a cluster": null}, "agreement": "The slab's 3 methods with dispersion span 0.18 eV, or 13% of r²SCAN+rVV10's value.", "zero_point_term_to_add_eV": {"r²SCAN+rVV10": -0.01}}, {"quantity": "adsorption energy", "definition": "The energy of the adsorbed complex less that of the reactants apart. It's negative where the gas binds, before it reacts. Only places near the reacting sites were searched.", "eV": {"r²SCAN+rVV10": -0.37, "HSE06-D3(BJ)": -0.32, "rev-vdW-DF2": -0.34, "RPBE": 0.05, "ωB97M-V on a cluster": null}, "agreement": "The slab's 3 methods with dispersion agree on the sign, and span 0.05 eV, or 14% of r²SCAN+rVV10's value. RPBE, without dispersion, has the opposite sign to r²SCAN+rVV10.", "zero_point_term_to_add_eV": {"r²SCAN+rVV10": 0.05}}, {"quantity": "reaction energy"}], "rate_constants": {"about": "log₁₀ of rates in s⁻¹ over one saddle at one site, by harmonic transition-state theory. Each takes its method's energies, and r²SCAN+rVV10's quantum vibrations of the atoms that the zero-point terms cover, with those under 50 cm⁻¹ raised to that. The spread is that of the methods with dispersion. It isn't the whole error, since tunnelling, other paths, anharmonic motion and the other atoms' entropy are left out. None is given where a barrier is too low for the theory, or from a molecule that the method binds by under 3kT. They haven't been checked against measurements, and aren't rates of growth or etching.", "tables": [{"of": "From the gas over the saddle. It's for a free site and an ideal gas at 1 Torr, and holds while adsorbed molecules mostly desorb again. None is given where they would mostly fill the site.", "rates": [{"celsius": 25, "log10_per_second": {"r²SCAN+rVV10": -15.7, "HSE06-D3(BJ)": -17.1, "rev-vdW-DF2": -13.9, "RPBE": -24.1, "ωB97M-V on a cluster": -17.8}, "spread_in_decades": 3.9}, {"celsius": 250, "log10_per_second": {"r²SCAN+rVV10": -7.9, "HSE06-D3(BJ)": -8.7, "rev-vdW-DF2": -6.9, "RPBE": -12.7, "ωB97M-V on a cluster": -9.1}, "spread_in_decades": 2.2}, {"celsius": 600, "log10_per_second": {"r²SCAN+rVV10": -3.7, "HSE06-D3(BJ)": -4.2, "rev-vdW-DF2": -3.0, "RPBE": -6.5, "ωB97M-V on a cluster": -4.4}, "spread_in_decades": 1.4}]}, {"of": "From the adsorbed complex over the saddle. The molecule can desorb instead, so this doesn't rank gases by how readily they react.", "rates": [{"celsius": 25, "log10_per_second": {"r²SCAN+rVV10": -12.3, "HSE06-D3(BJ)": -12.9, "rev-vdW-DF2": -9.9, "RPBE": null}, "spread_in_decades": 3.0}, {"celsius": 250, "log10_per_second": {"r²SCAN+rVV10": -2.3, "HSE06-D3(BJ)": -2.7, "rev-vdW-DF2": -0.9, "RPBE": null}, "spread_in_decades": 1.8}, {"celsius": 600, "log10_per_second": {"r²SCAN+rVV10": 3.0, "HSE06-D3(BJ)": 2.8, "rev-vdW-DF2": 3.8, "RPBE": null}, "spread_in_decades": 1.0}]}, {"of": "Backwards from the path's end over the saddle.", "rates": [{"celsius": 25, "log10_per_second": {"r²SCAN+rVV10": -6.5, "HSE06-D3(BJ)": -6.1, "rev-vdW-DF2": -3.3, "RPBE": -3.9, "ωB97M-V on a cluster": -9.5}, "spread_in_decades": 6.2}, {"celsius": 250, "log10_per_second": {"r²SCAN+rVV10": 1.7, "HSE06-D3(BJ)": 1.9, "rev-vdW-DF2": 3.5, "RPBE": 3.2, "ωB97M-V on a cluster": 0.0}, "spread_in_decades": 3.5}, {"celsius": 600, "log10_per_second": {"r²SCAN+rVV10": 6.0, "HSE06-D3(BJ)": 6.1, "rev-vdW-DF2": 7.1, "RPBE": 6.9, "ωB97M-V on a cluster": 5.0}, "spread_in_decades": 2.1}]}]}, "notes": ["A separate search over sites and conformers found no product of this equation alone that lies more than 0.05 eV below this path's.", "ωB97M-V on a cluster gave no energy for the adsorbed complex. That calculation wasn't run."], "states": {"about": "All of these are r²SCAN+rVV10's, unless a key names another method. An atom's number is its place in the cell, and a bonded neighbour is any atom within about 1.3 times the sum of the covalent radii, which at a saddle can be a mere contact. Energies count from the surface before the step, with any arriving gas far away. An imaginary wavenumber is from DFT's curvature along a direction that the optimiser's model gave, so its size is roughly a lower limit. A slab's gap and edges are those of the whole thin slab at its k-points, surface states and underside included, so they aren't the material's own. Those points omit Γ, so they can overstate even the slab's gap, and serve only to compare states. Where a molecule has no bound empty level, its LUMO is a state of its box. The dipole is the whole cell's, and is positive where its positive end is on top. Bader's charges are left out where their basins were doubtful, and on a slab with covalent bonds between like atoms, where their signs can mislead. Hirshfeld's are on another scale, and are usually several times smaller. ", "in_order": [{"state": "the surface before the step", "is": "a minimum", "lengths_Å": {"Ge49–Ge52": 2.51}, "stiff_vibrations_per_cm": [2065], "bonded_neighbours_Å": {"Ge49": "Br80 2.35, Ge41 2.45, Ge42 2.45, Ge52 2.51", "Ge52": "H75 1.54, Ge45 2.45, Ge44 2.45, Ge49 2.51"}, "hirshfeld_charges_e": {"Ge49": 0.08, "Ge52": 0.06}, "gap_eV": {"r²SCAN+rVV10": 1.39, "HSE06-D3(BJ)": 1.75}, "band_edges_from_the_vacuum_eV": {"r²SCAN+rVV10": {"highest_filled": -5.21, "lowest_empty": -3.82}, "HSE06-D3(BJ)": {"highest_filled": -5.41, "lowest_empty": -3.66}}, "dipole_e_Å": -0.23}, {"state": "the arriving gas", "is": "a molecule of H₂O", "lengths_Å": {"O81–H82": 0.96}, "stiff_vibrations_per_cm": [1629, 3778, 3882], "bonded_neighbours_Å": {"O81": "H82 0.96, H83 0.96", "H82": "O81 0.96"}, "hirshfeld_charges_e": {"O81": -0.31, "H82": 0.15}, "homo_lumo_gap_eV": {"r²SCAN+rVV10": 7.19, "HSE06-D3(BJ)": 7.95}}, {"state": "the adsorbed complex", "is": "a minimum off the path, the lowest that was found with the gas whole, which may lie at another site", "energy_eV": -0.37, "lengths_Å": {"O81–H82": 0.96, "H83–Br80": 2.4, "O81–Ge46": 3.15}, "stiff_vibrations_per_cm": [1622, 2061, 3612, 3812], "bonded_neighbours_Å": {"Ge46": "Ge54 2.44, Ge53 2.44, Ge38 2.45, Ge33 2.48", "Br80": "Ge49 2.38", "O81": "H82 0.96, H83 0.97", "H82": "O81 0.96", "H83": "O81 0.97"}, "hirshfeld_charges_e": {"Ge46": 0.02, "Br80": -0.11, "O81": -0.27, "H82": 0.15, "H83": 0.1}, "gap_eV": {"r²SCAN+rVV10": 1.39, "HSE06-D3(BJ)": 1.75}, "dipole_e_Å": -0.08}, {"state": "the path's start", "is": "a minimum", "energy_eV": -0.3, "lengths_Å": {"Ge49–O81": 3.64, "Ge52–H82": 3.24, "O81–H82": 0.96, "Ge49–Ge52": 2.51}}, {"state": "the saddle", "is": "a saddle", "energy_eV": 1.05, "lengths_Å": {"Ge49–O81": 2.08, "Ge52–H82": 2.18, "O81–H82": 1.01, "Ge49–Ge52": 3.31}, "angles_deg": {"H82–O81–Ge49": 97, "Ge52–Ge49–O81": 65, "O81–H82–Ge52": 147, "Ge49–Ge52–H82": 47}, "stiff_vibrations_per_cm": [1436, 1954, 2792, 3665], "bonded_neighbours_Å": {"Ge49": "O81 2.08, Br80 2.39, Ge41 2.45, Ge42 2.48", "Ge52": "H75 1.56, Ge45 2.43, Ge44 2.44", "O81": "H83 0.97, H82 1.01, Ge49 2.08", "H82": "O81 1.01"}, "hirshfeld_charges_e": {"Ge49": 0.21, "Ge52": -0.04, "O81": -0.18, "H82": 0.09}, "gap_eV": {"r²SCAN+rVV10": 1.29, "HSE06-D3(BJ)": 1.67}, "dipole_e_Å": 0.13}, {"state": "the path's end", "is": "a minimum", "energy_eV": -0.03, "lengths_Å": {"Ge49–O81": 1.8, "Ge52–H82": 1.53, "O81–H82": 2.53, "Ge49–Ge52": 4.31}, "stiff_vibrations_per_cm": [2024, 2116, 3775], "bonded_neighbours_Å": {"Ge49": "O81 1.80, Br80 2.35, Ge41 2.43, Ge42 2.44", "Ge52": "H82 1.53, H75 1.55, Ge45 2.44, Ge44 2.44", "O81": "H83 0.96, Ge49 1.80", "H82": "Ge52 1.53"}, "hirshfeld_charges_e": {"Ge49": 0.23, "Ge52": 0.12, "O81": -0.29, "H82": -0.06}, "gap_eV": {"r²SCAN+rVV10": 1.49, "HSE06-D3(BJ)": 1.85}, "dipole_e_Å": -0.08}]}, "structures": {"about": "Positions in Å of the reacting groups and the atoms that hold them, with the vacuum along +z. The minima and saddles are r²SCAN+rVV10's. The slab is periodic in its plane, so two bonded atoms may be printed a cell apart.", "the path's start": "Ge41 4.28 4.14 14.04; Ge42 7.17 7.02 13.98; Ge44 6.98 1.48 14.05; Ge45 9.83 4.33 14.02; Ge49 6.21 5.13 15.19; Ge52 7.97 3.35 15.29; H75 8.34 3.06 16.75; Br80 5.67 5.93 17.36; O81 5.60 2.60 17.74; H82 6.51 2.44 18.02; H83 5.47 3.55 17.87", "the saddle": "Ge41 4.24 4.11 14.00; Ge42 7.24 7.03 14.00; Ge44 7.06 1.51 14.05; Ge45 9.83 4.27 14.03; Ge49 5.81 5.47 15.30; Ge52 8.19 3.17 15.44; H75 9.07 2.28 16.37; Br80 4.60 7.09 16.58; O81 6.05 4.57 17.16; H82 6.91 4.09 16.96; H83 6.17 5.24 17.85", "the path's end": "Ge41 4.22 4.16 13.99; Ge42 7.15 7.08 14.00; Ge44 7.02 1.46 14.06; Ge45 9.86 4.29 14.05; Ge49 5.74 5.56 15.27; Ge52 8.80 2.52 15.35; H75 9.90 1.43 15.28; Br80 4.68 6.74 17.00; O81 6.74 4.37 16.18; H82 8.58 2.76 16.84; H83 7.05 4.74 17.02"}, "run_times": ["search for the step's paths with the learned potential PET-MAD and D3(BJ) (83 atoms): 1,575 s on 16 vCPUs (AMD EPYC).", "starts for a second search with the learned potential PET-MAD and D3(BJ) (83 atoms): 247 s on 8 vCPUs (AMD EPYC).", "searches for saddles and their ends with a learned potential, and not DFT (83 atoms): 36 s on one shared H100.", "single points on a second search's paths with the learned potential PET-MAD and D3(BJ) (83 atoms): 39 s on 4 vCPUs (AMD EPYC).", "search for the lowest product with the learned potential PET-MAD and D3(BJ) (83 atoms): 202 s on 16 vCPUs (Intel Xeon).", "first guesses at the step's saddles with the learned potential PET-MAD and D3(BJ) (83 atoms): 253 s on 16 vCPUs (AMD EPYC).", "relaxations with a learned potential, and not DFT (83 atoms): 37 s on one shared H100.", "checks of the proposed structures with the learned potential PET-MAD and D3(BJ) (83 atoms): 17 s on 8 vCPUs (AMD EPYC).", "single points of a molecule or a capped cluster in HSE06-D3(BJ), ωB97M-V, r²SCAN+rVV10, in a triple-zeta basis, in PySCF (23 atoms): 502 s on 16 vCPUs (Intel Xeon).", "single points of a molecule or a capped cluster in HSE06-D3(BJ), ωB97M-V, r²SCAN+rVV10, in a triple-zeta basis, in PySCF (3 atoms): 12 s on 8 vCPUs (AMD EPYC).", "single points of a molecule or a capped cluster in HSE06-D3(BJ), ωB97M-V, r²SCAN+rVV10, in a triple-zeta basis, in PySCF, 2 runs (26 atoms): 329 to 339 s each on 32 vCPUs (AMD EPYC, Intel Xeon)."]}